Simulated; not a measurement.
{"formula": "C30H32N2O8", "space_group": "P-1", "property": "Bader charges", "method": {"name": "r²SCAN+rVV10, with Bader's analysis of the density", "program": "our DFT code", "known_error": "In our tests on over 100 crystals, our DFT code's and VASP's mean charges of an element differed by 0.01 e in the median, and by about 0.3 e at most, in perchlorates, where our DFT code's match a calculation with all the electrons."}, "notes": ["Sites are numbered by element in the order of the structure's list, and are given only where an element's atoms differ by 0.05 e or more.", "A Bader charge is not an oxidation state: in a salt it's usually smaller, and in an alloy it also counts how the atoms share the space.", "Our own script averages the atoms' charges, and gives any maximum of the density on a bond between two like atoms of a non-metal or metalloid to those atoms.", "The remaining notes are on the crystal's structure and ground state.", "In a crystal of molecules, the gap in r²SCAN+rVV10 was typically 35 to 45% narrower than by G₀W₀ in our tests."], "caution": "The crystal's structure or ground state is in some doubt; see the notes after the results.", "values": {"mean_charges_e": {"C": 0.32, "H": 0.08, "O": -1.18, "N": -1.37}, "charges_of_unlike_sites_e": {"C1": 0.47, "C2": 0.42, "C3": -0.01, "C4": 0.01, "C5": -0.01, "C6": 1.58, "C7": 0.01, "C8": 0.5, "C9": 0.46, "C10": -0.02, "C11": -0.03, "C12": -0.03, "C13": 0.51, "C14": 0.44, "C15": 0.45, "H1": 0.11, "H2": 0.55, "H3": 0.07, "H4": 0.03, "H5": 0.06, "H6": 0.06, "H7": 0.02, "H8": 0.05, "H9": 0.08, "H10": 0.03, "H11": 0.03, "H12": 0.04, "H13": 0.05, "H14": 0.06, "H15": 0.05, "H16": 0.06, "O1": -1.25, "O2": -1.16, "O3": -1.15, "O4": -1.16}, "mean_basin_volumes_Å3": {"C": 9.3, "H": 6.3, "O": 14.8, "N": 13.8}}, "structure": {"cell": {"a": 7.81, "b": 9.05, "c": 9.669, "alpha": 106.8, "beta": 103.98, "gamma": 89.08}, "sites": [["C", "2i", 0.0281, 0.0131, 0.0795], ["C", "2i", 0.0634, 0.9435, 0.2884], ["C", "2i", 0.116, 0.14, 0.2015], ["C", "2i", 0.1355, 0.0929, 0.3341], ["C", "2i", 0.1563, 0.3282, 0.5514], ["C", "2i", 0.194, 0.2808, 0.1933], ["C", "2i", 0.1992, 0.1769, 0.4929], ["C", "2i", 0.2107, 0.4, 0.705], ["C", "2i", 0.2367, 0.6285, 0.9076], ["C", "2i", 0.2962, 0.6298, 0.3598], ["C", "2i", 0.2927, 0.0956, 0.5883], ["C", "2i", 0.301, 0.32, 0.8007], ["C", "2i", 0.3391, 0.1667, 0.7412], ["C", "2i", 0.4037, 0.492, 0.3153], ["C", "2i", 0.4346, 0.9322, 0.7888], ["H", "2i", 0.0453, 0.8695, 0.354], ["H", "2i", 0.0602, 0.2062, 0.9293], ["H", "2i", 0.0819, 0.3912, 0.4793], ["H", "2i", 0.1672, 0.6155, 0.2808], ["H", "2i", 0.1794, 0.576, 0.976], ["H", "2i", 0.1979, 0.7468, 0.9226], ["H", "2i", 0.2759, 0.6457, 0.4711], ["H", "2i", 0.3247, -0.0219, 0.5412], ["H", "2i", 0.3365, 0.3703, 0.9203], ["H", "2i", 0.3665, 0.7334, 0.3604], ["H", "2i", 0.3808, 0.6285, 0.9404], ["H", "2i", 0.3031, 0.8738, 0.7367], ["H", "2i", 0.4242, 0.4768, 0.2047], ["H", "2i", 0.5033, 0.1046, 0.1139], ["H", "2i", 0.4833, 0.0958, 0.2911], ["H", "2i", 0.4684, 0.4978, 0.6057], ["O", "2i", 0.1597, 0.3333, 0.0861], ["O", "2i", 0.171, 0.5502, 0.7527], ["O", "2i", 0.3187, 0.3513, 0.3162], ["O", "2i", 0.4209, 0.0952, 0.843], ["N", "2i", -0.0019, 0.1015, 0.8616]], "relaxed_in": "r²SCAN+rVV10", "starting_structure": "a measured one from the Crystallography Open Database"}, "ground_state": {"method": "r²SCAN+rVV10", "program": "our DFT code", "energy_above_hull_meV_per_atom": 203, "magnetic_order": "none"}, "notes_on_the_results": {"notes": ["The remaining notes are on the crystal's structure and ground state.", "Its volume ends 6% smaller and its cell's a ends 7% shorter than in the measured structure from which it began. The calculation leaves out thermal and zero-point expansion."]}, "run_times": {"this_property": ["Our DFT code, r²SCAN+rVV10 single point with Bader charges (72 atoms, 75 k-points): 90 s on 16 vCPUs (Intel Xeon)."]}}